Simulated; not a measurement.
{"formula": "MoSe2", "space_group": "P6_3/mmc", "property": "the band gap in the modified Becke–Johnson potential, a semilocal stand-in for a hybrid", "method": {"name": "the mBJ potential, starting from the crystal as relaxed in r²SCAN+rVV10", "program": "VASP 6.6.1", "run_in": "mBJ", "in_general": "Tran and Blaha's potential (2009) is made for gaps. It is self-consistent on the ground state's structure and magnetic order, without spin–orbit coupling. In our tests against measured gaps, it erred by 0.2 eV without bias for 29 common s–p semiconductors, where r²SCAN was 0.55 too low. mBJ averaged 0.7 too low for wide-gap insulators, 0.4 for empty d shells and 1.3 for copper(I). Open d shells can be far off. VASP gives the potential and its levels, and our own scripts find the band edges.", "caveats": ["The authors of mBJ fitted its two parameters to the measured band gaps of 23 solids, and this crystal may have been among them."]}, "values": {"band_gap_in_mBJ_in_eV": 1.07, "excess_of_the_least_direct_gap_over_the_band_gap_in_mBJ_in_eV": 0.32}, "structure": {"cell": {"a": 3.305, "c": 13.092}, "sites": [["Mo", "2c", "1/3", "2/3", 0.25], ["Se", "4f", "1/3", "2/3", 0.6234]], "relaxed_in": "r²SCAN+rVV10", "starting_structure": "a calculated one from the Materials Project"}, "notes_on_the_results": {"notes": ["Band gap in mBJ, by VASP, on the structure that r²SCAN+rVV10 gave: 1.07 eV, indirect, from Γ to a point near k = (0.19, 0.19, 0). The least direct gap is 1.39 eV, at K. Here k is in the reciprocal axes of the conventional cell.", "The potential's strength c, which follows from the cell's mean of |∇ρ|/ρ, is 1.23. Becke and Johnson's own potential has c = 1.", "Band gap in r²SCAN+rVV10 itself, by our DFT code in the ground state: 0.98 eV, indirect, from Γ to a point near k = (0.18, 0.18, 0)."]}, "run_times": {"this_calculation": ["VASP, mBJ ground state and band-edge search (6 atoms, 243 k-points): 50 s on 16 vCPUs (AMD EPYC)."]}}